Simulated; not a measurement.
{"material": "amorphous Si₆₅N₂₅H₁₀ at 2.596 g/cm³", "nominal_atomic_percent": {"H": 10.0, "N": 25.0, "Si": 65.0}, "how_its_cells_were_made": "Learned potentials (NEPs) cooled 6 melts of about 108 atoms (starting temperature 3200 to 3500 K) at 7 to 7.7 K/ps, at the stated density. Of several coolings of each, the amorphous one of lowest energy was annealed by the learned potential PET-MAD. The amorphous ones were 6 from NEP89. VASP, in r²SCAN+rVV10 without spin, then relaxed each glass's atoms at 0 K. Springs hindered gas molecules from forming while it was hot. The density is an input. So fast a quench leaves far more dangling bonds than a real film has, and the composition may really crystallise or unmix.", "cell": "Number 6 of 6. One cell's values scatter about the glass's.", "atoms_in_the_cell": {"H": 11, "N": 27, "Si": 70}, "structure": {"method": "A learned potential's quench, last relaxed in r²SCAN+rVV10 by our DFT code.", "cubic_cell_side_angstrom": 11.464, "positions_angstrom": {"H": [[6.63, 10.04, 9.99], [2.65, 4.94, 4.99], [2.58, 4.63, 0.57], [5.2, 5.34, 5.5], [2.17, 11.12, 11.38], [6.24, 0.82, 3.68], [6.02, 4.93, 10.48], [0.13, 7.84, 7.39], [1.41, 9.71, 7.04], [0.9, 1.17, 1.01], [7.18, 11.15, 0.03]], "N": [[7.31, 2.05, 0.78], [6.45, 7.57, 10.74], [8.59, 0.05, 9.14], [4.29, 9.26, 9.36], [3.88, 5.08, 2.88], [2.57, 2.43, 5.91], [1.57, 10.11, 2.34], [4.33, 10.7, 2.96], [3.6, 8.0, 2.58], [2.85, 9.41, 4.86], [4.92, 0.65, 0.81], [0.88, 1.0, 4.02], [4.39, 6.39, 0.37], [4.99, 9.29, 0.61], [6.37, 7.34, 2.13], [1.97, 8.6, 11.27], [4.41, 0.43, 5.48], [3.91, 7.3, 6.41], [6.41, 3.82, 2.89], [5.99, 1.19, 9.8], [2.92, 4.82, 7.52], [4.98, 6.42, 8.76], [2.41, 7.24, 8.87], [5.1, 3.3, 5.22], [4.11, 2.13, 3.07], [4.76, 2.29, 7.71], [4.85, 3.48, 0.77]], "Si": [[5.37, 10.64, 1.6], [2.15, 4.1, 6.12], [1.36, 10.39, 8.44], [6.57, 3.57, 1.19], [0.29, 10.96, 3.29], [4.28, 10.46, 8.04], [8.98, 10.03, 8.22], [0.43, 7.57, 5.95], [5.84, 10.93, 6.21], [4.82, 7.75, 1.42], [8.31, 7.83, 8.69], [10.87, 9.14, 4.58], [10.06, 3.83, 0.65], [9.33, 2.07, 3.83], [2.52, 4.12, 9.06], [3.91, 4.91, 1.12], [1.39, 10.05, 0.6], [2.94, 10.71, 6.05], [1.78, 2.34, 0.67], [3.54, 6.45, 7.85], [9.04, 1.76, 0.68], [5.62, 9.11, 10.47], [0.16, 1.47, 9.18], [8.74, 6.11, 3.85], [4.0, 2.03, 1.34], [5.39, 6.24, 10.41], [10.97, 5.4, 8.85], [5.47, 6.76, 5.72], [7.47, 1.4, 8.89], [10.55, 3.45, 9.89], [1.53, 6.03, 9.75], [10.43, 5.83, 5.41], [2.9, 6.54, 3.32], [6.48, 6.62, 7.84], [4.81, 3.67, 3.56], [10.34, 7.23, 10.17], [10.94, 9.26, 9.16], [8.26, 3.56, 9.54], [7.48, 7.2, 0.69], [8.08, 4.94, 0.13], [7.23, 1.32, 6.64], [10.26, 7.58, 2.84], [9.81, 0.45, 10.34], [0.89, 7.21, 0.11], [1.47, 1.07, 5.69], [11.09, 1.72, 6.97], [7.66, 10.38, 2.47], [9.05, 8.83, 1.24], [6.76, 3.41, 5.84], [9.37, 6.13, 7.37], [2.65, 7.72, 5.33], [2.34, 1.97, 9.85], [2.6, 8.79, 9.61], [0.5, 3.94, 1.93], [9.3, 0.88, 5.81], [7.16, 9.66, 4.66], [9.56, 0.3, 2.4], [6.36, 0.92, 11.41], [4.76, 0.7, 3.78], [4.22, 2.16, 6.18], [0.79, 6.28, 2.26], [7.6, 4.65, 7.62], [3.06, 9.57, 3.15], [10.59, 10.05, 11.38], [4.5, 1.17, 8.91], [9.12, 10.04, 5.84], [11.37, 3.77, 5.86], [0.09, 2.6, 3.81], [7.86, 3.91, 3.84], [6.78, 7.47, 3.87]]}}, "density": {"method": "It's an input.", "g_per_cm3": 2.6}, "pressure": {"method": "The static pressure at that density, in r²SCAN+rVV10 by our DFT code.", "known_error": "It was within 1.5 GPa of VASP's in 19 films. It depends on the quench, and isn't a prediction of a deposited film's stress.", "gpa": 2.8}, "thermal_conductivity": {"method": "Calculated by the harmonic theory of Allen and Feldman, in r²SCAN+rVV10 without spin, by our plane-wave PAW DFT code. That relaxed the cell's atoms again at its volume, to 0.003 eV/Å, and found its force constants by perturbation theory, at 500 eV and the k-point (¼, ¼, ¼). They were interpolated to 4×4×4 wavevectors, with the long-ranged forces of the Born charges. A mode's diffusivity sums its couplings to the others by the heat flux, and we gave that sum's delta function a Gaussian's standard deviation of 1.3 meV, which is four spacings of the lower half of the modes. The modes have Bose–Einstein statistics, and the structure is frozen at every temperature. Anharmonicity, the long free paths of sound waves, any electrons' heat and a film's interfaces are left out.", "known_error": "It failed its check, and can read far too low. For 17 films of silicon nitride, silicon and carbon at room temperature, it gave a median 0.7 of the measured value, and 0.4 to 1.0 for eight in ten. It told them apart no better than one constant does. Hydrogenated silicon came out at a third of the measured value, and a bulk diamond-like carbon at under a tenth. Three carbon films read 0.8 to 1.5 at room temperature, and 0.4 to 0.9 at 100 K.", "cautions": ["Some of these results are doubtful; see the notes after them."], "at_300_k_w_per_m_k": 0.822, "along_x_y_and_z_at_300_k_w_per_m_k": [0.735, 0.897, 0.835], "by_temperature_w_per_m_k": {"100 K": 0.423, "150 K": 0.594, "200 K": 0.703, "250 K": 0.774, "300 K": 0.822, "400 K": 0.881, "500 K": 0.913, "600 K": 0.933}, "notes_on_the_results": {"cautions": ["In this cell, halving or doubling the Gaussian changes the value at 100 K by 15%."]}}, "dielectric_response": {"method": "Perturbation theory in r²SCAN+rVV10 by our DFT code, on a shifted 2×2×2 mesh, with the ions' part from the harmonic modes at Γ. One soft mode can dominate that part in a cell.", "known_error": "These weren't checked against measurements, and defect levels in a quenched cell's gap can inflate them. In 16 cells the electronic constant was a median 7% above that of a method in VASP, and the static one 11%.", "electronic_dielectric_constant": 11.1, "static_dielectric_constant": 15.0, "mean_born_charges_e": {"H": -0.68, "N": -3.22, "Si": 1.35}}, "run_times": ["r²SCAN+rVV10 relaxation, perturbation theory with a field and Allen–Feldman sums in our DFT code (108 atoms): 1,046 s on 16 vCPUs (AMD EPYC)."]}